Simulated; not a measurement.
{"formula": "HfRu3Al2", "space_group": "P4/mmm", "property": "Bader charges", "method": {"name": "r²SCAN, with Bader's analysis of the density", "program": "our DFT code", "known_error": "In our tests on over 100 crystals, our DFT code's and VASP's mean charges of an element differed by 0.01 e in the median, and by about 0.3 e at most, in perchlorates, where our DFT code's match a calculation with all the electrons."}, "notes": ["Sites are numbered by element in the order of the structure's list, and are given only where an element's atoms differ by 0.05 e or more.", "A Bader charge is not an oxidation state: in a salt it's usually smaller, and in an alloy it also counts how the atoms share the space.", "Our own script averages the atoms' charges, and gives any maximum of the density on a bond between two like atoms of a non-metal or metalloid to those atoms.", "Electrons between the atoms, as in an electride, count as an atom's unless the density has a maximum there.", "The values leave out spin–orbit coupling."], "values": {"mean_charges_e": {"Hf": 1.58, "Ru": -1.79, "Al": 1.9}, "charges_of_unlike_sites_e": {"Ru1": -2.06, "Ru2": -1.66}, "mean_basin_volumes_Å3": {"Hf": 12.0, "Ru": 21.2, "Al": 5.8}}, "structure": {"cell": {"a": 3.1, "c": 9.066}, "sites": [["Hf", "1a", 0, 0, 0], ["Ru", "1d", 0.5, 0.5, 0.5], ["Ru", "2h", 0.5, 0.5, 0.1797], ["Al", "2g", 0, 0, 0.3419]], "relaxed_in": "r²SCAN", "starting_structure": "a calculated one from the Alexandria database"}, "ground_state": {"method": "r²SCAN", "program": "our DFT code", "energy_above_hull_meV_per_atom": 28, "magnetic_order": "none"}, "run_times": {"this_property": ["Our DFT code, r²SCAN single point with Bader charges (6 atoms, 968 k-points): 16 s on 4 vCPUs (AMD EPYC)."]}}